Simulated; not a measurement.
{"formula": "CsNiTiOF5", "space_group": "Imma", "property": "effective masses", "method": {"name": "r²SCAN+U without spin–orbit coupling or phonons, as the bare bands' conductivity masses, averaged over each edge's carriers at 300 K", "program": "The DFT code and BoltzTraP2 26.3.1"}, "notes": ["A carrier's mass is the harmonic mean over directions.", "The distance to the next band is the least at one k-point, among the states within 0.1 eV of the edge.", "The moments are held in their order, which a real crystal may have lost at 300 K. Another order, even of nearly the same energy, can halve or double a heavy mass.", "Values are capped at 50 mₑ. A heavier mass is only rough, and the interpolation's noise can make it far too light.", "These masses can depend strongly on the U, and with the same U two codes differed by a quarter in one of our tests. Real carriers in such a crystal may hop as small polarons, which are left out.", "The remaining notes are on the crystal's structure and ground state.", "In our tests on five chlorides and bromides, the gap in r²SCAN with a U was up to 1.5 eV too narrow. We have tested no fluoride, whose gap may be several eV too narrow.", "r²SCAN+U can choose the wrong magnetic order, or give one to a crystal that really has none."], "caution": "Some of these results are doubtful; see the notes after them.", "structure": {"cell": {"a": 7.202, "b": 7.32, "c": 10.418}, "sites": [["Cs", "4e", 0, 0.25, 0.6195], ["Ni", "4a", 0, 0, 0], ["Ti", "4c", 0.25, 0.25, 0.25], ["O", "4e", 0, 0.25, 0.2938], ["F", "4e", 0, 0.25, 0.9274], ["F", "16j", 0.2063, 0.0618, 0.1231]], "relaxed_in": "r²SCAN+U (U = 2.4 eV on Ni and 1.4 eV on Ti)", "starting_structure": "a calculated one from the Materials Project"}, "values": {"electron_mass_mₑ": 2.0, "electron_masses_by_direction_mₑ": {"along a": 0.69, "along c": 26, "along b": "over 50"}, "electron_density_of_states_mass_mₑ": 6.8, "effective_density_of_conduction_states_at_300_K_per_cm3": 4.5e+20, "distance_to_the_next_conduction_band_of_its_spin_eV": 0.0, "hole_mass_mₑ": 5.2, "hole_masses_by_direction_mₑ": {"along b": 2.1, "along a": 10, "along c": "over 50"}, "hole_density_of_states_mass_mₑ": 8.7, "effective_density_of_valence_states_at_300_K_per_cm3": 6.4e+20, "distance_to_the_next_valence_band_of_its_spin_eV": 0.0}, "ground_state": {"method": "r²SCAN+U", "program": "dft", "energy_above_hull_meV_per_atom": 22, "magnetic_order": "antiferromagnetic"}, "notes_on_the_results": {"notes": ["Electrons: 0.69 mₑ along a, 26.2 along c and 56 along b, with a harmonic mean of 1.99. Their density-of-states mass, with all bands and valleys, is 6.85 mₑ. At the edge's own wavevector, the next band of its spin lies 0.05 eV higher. Among the states within 0.1 eV of the edge, that vertical distance falls to zero.", "Holes: 2.08 mₑ along b, 10.2 along a and 380 along c, with a harmonic mean of 5.15. Their density-of-states mass, with all bands and valleys, is 8.66 mₑ. At the edge's own wavevector, the next band of its spin lies 0.01 eV lower. Among the states within 0.1 eV of the edge, that vertical distance falls to zero.", "The magnetic cell is twice as large as the crystal's primitive cell. That folds the bands, so the next band can be the same one, brought from another wavevector."], "on_the_method": {"known_error": "We have no test on magnets or on bands as narrow as its holes', whose masses depend strongly on the functional and the U, and whose real carriers often hop as small polarons."}}, "run_times": {"this_property": ["r²SCAN+U single point with band energies, 8 runs (36 atoms, 72 k-points, spin-polarised): from 81 s (bands at 26 k-points) to 3.1 min (bands at 160 k-points) on 16 vCPUs (Intel Xeon), summing to 21 min.", "BoltzTraP2, band interpolation and Boltzmann transport (36 atoms, 42 bands, 394 irreducible k-points): 10 s on 4 vCPUs (AMD EPYC).", "Together these used 5.6 vCPU-hours."]}}